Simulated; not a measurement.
{"formula": "Co3NiAs12", "space_group": "R-3", "property": "magnetic ground state among collinear orders", "method": {"name": "r²SCAN", "program": "dft", "known_error": "On metals of V to Ni other than oxides and halides in our tests, it told rightly whether a magnet has a net moment or is an antiferromagnet in 82 of 96, made strong magnets' net moments 14% too large on average, and gave moments to 13 of 22 that have no magnetic order. Its competing phases and elements may have used any of our builds. Put on one zero, their energies agreed within 0.13 meV per atom in nine of ten, but about one magnetic run in fifty ended in another state."}, "notes": ["The moments are spins alone, and a site's is that within a sphere whose radius is about 0.4 of its atom's shortest bond.", "The polarisation is averaged over about 0.1 eV.", "Moments that are too large can reverse the polarisation's sign, as they do in iron.", "r²SCAN puts the magnetic metals Cr, Fe and Co too low in energy beside many of their compounds, so one that has been made can seem unstable, most of all where that element is among its competing phases.", "In our tests r²SCAN made most magnetic metals' net moments too large, a few by over half. A weak moment can be several times too large, and even a large one may not be real."], "caution": "Some of these results are doubtful; see the notes after them.", "structure": {"cell": {"a": 11.657, "c": 7.119}, "sites": [["Co", "9d", 0.5, 0, 0.5], ["Ni", "3b", 0, 0, 0.5], ["As", "18f", 0.0137, 0.1805, 0.3279], ["As", "18f", 0.0555, 0.6031, 0.794]], "relaxed_in": "r²SCAN", "starting_structure": "a guess, made by putting other elements into another crystal's structure, and relaxing or resizing it with learned potentials"}, "values": {"magnetic_order": "ferromagnetic", "kind_of_order_is_decided_in_this_method": false, "net_moment_μB_per_formula_unit": 0.63, "magnetisation_T": 0.026, "site_moments_μB": {"Co": 0.13, "Ni": 0.2}, "spin_polarisation_at_fermi_level_percent": 21, "list_of_orders": [{"order": "parallel spins", "energy_meV_per_magnetic_atom": 0}, {"order": "no moments", "energy_meV_per_magnetic_atom": 0.8}]}, "ground_state": {"method": "r²SCAN", "program": "dft", "energy_above_hull_meV_per_atom": 15}, "notes_on_the_results": {"notes": ["By their coarse meshes of k-points, the list's energies can be several meV off.", "The magnetic order is undecided, since the lowest states are too close to rank with confidence. One of them has no moments, and the values are for another. DFT often gives a metal weak moments that the real one lacks, so this one's may not be real.", "This is the lowest state found from five collinear starts. The list's distances and energies, per Co or Ni atom, are from rougher runs with fewer k-points, on the structure relaxed from parallel spins. With the full k-points, and relaxed only where that promised a gain, the best other state lies 1.7 meV per Co or Ni atom higher."]}}